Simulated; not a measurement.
{"formula": "Y3AlO6", "space_group": "Cmc2_1", "property": "band gap", "method": {"name": "HSE06, without phonons or spin–orbit coupling, but for the values that name the coupling", "program": "dft"}, "notes": ["Coordinates of k are in the reciprocal axes of the conventional cell."], "caution": "The crystal's structure or ground state is in some doubt; see the notes after the results.", "values": {"band_gap_eV": 6.07, "gap_type": "indirect", "valence_top_at": "zone-boundary point k = (0, 1, 0)", "conduction_bottom_at": "Γ", "least_direct_gap_eV": 6.21, "least_direct_gap_at": "Γ", "band_gap_with_spin_orbit_eV": 6.07}, "structure": {"cell": {"a": 8.818, "b": 11.051, "c": 5.354}, "sites": [["Y", "4a", 0, 0.1032, 0], ["Y", "8b", 0.1927, 0.394, 0.0447], ["Al", "4a", 0, 0.3056, 0.5815], ["O", "4a", 0, 0.2864, 0.254], ["O", "4a", 0, 0.4548, 0.7069], ["O", "8b", 0.1531, 0.238, 0.7454], ["O", "8b", 0.1605, 0.0158, 0.2738]], "relaxed_in": "r²SCAN", "starting_structure": "a calculated one from the Materials Project"}, "ground_state": {"method": "r²SCAN", "program": "dft", "energy_above_hull_meV_per_atom": 15, "band_gap_eV": 5.1, "magnetic_order": "none"}, "notes_on_the_results": {"notes": ["Spin–orbit coupling doesn't change the gap in r²SCAN on this structure, and so is taken not to change HSE06's.", "The remaining notes are on the crystal's structure and ground state.", "Learned potentials relaxed some other structures of this formula and put them higher, and DFT didn't calculate them, so one may still be lower."], "on_the_method": {"known_error": "In our tests on 19 crystals other than halides to which it gave over 6 eV, HSE06 missed the measured gap, mostly an edge of absorption, by 0.65 eV on average, and was usually too narrow."}}, "run_times": {"this_property": ["HSE06 single point with band energies (20 atoms, 36 k-points, bands at 5 k-points): 57 s on 16 vCPUs (AMD EPYC).", "r²SCAN+SOC single point with band energies (20 atoms, 48 k-points, with a search for the band edges): 3.2 min on 16 vCPUs (AMD EPYC).", "Together these used 67 vCPU-minutes.", "Of these, the runs added for a study of the band edges with spin–orbit coupling used 52 vCPU-minutes."]}}